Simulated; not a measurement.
{"formula": "Y2OI3", "space_group": "C2/m", "property": "band gap", "method": {"name": "HSE06, without phonons or spin–orbit coupling, but for the values that name the coupling", "program": "dft", "known_error": "In our tests on 27 semiconductors to which it gave under 1 eV, HSE06 missed the measured gap by 0.2 eV on average."}, "notes": ["The change that spin–orbit coupling makes to the gap is from HSE06 made self-consistent with it.", "Coordinates of k are in the reciprocal axes of the conventional cell."], "values": {"band_gap_eV": 0.9, "gap_type": "indirect", "valence_top_at": "zone-boundary point k = (0.5, 0.5, 0)", "conduction_bottom_at": "zone-boundary point k = (0, 0, 0.5)", "least_direct_gap_eV": 1.41, "least_direct_gap_at": "zone-boundary point k = (0, 0, 0.5)", "band_gap_with_spin_orbit_eV": 0.9, "least_direct_gap_with_spin_orbit_eV": 1.39}, "structure": {"cell": {"a": 18.897, "b": 4.033, "c": 10.915, "beta": 110.52}, "sites": [["Y", "4i", 0.0768, 0, 0.4668], ["Y", "4i", 0.4229, 0, 0.2556], ["O", "4i", 0.0466, 0, 0.6462], ["I", "4i", 0.1447, 0, 0.9682], ["I", "4i", 0.295, 0, 0.3677], ["I", "4i", 0.4175, 0, 0.7532]], "relaxed_in": "r²SCAN+rVV10", "starting_structure": "a calculated one from the Alexandria database"}, "ground_state": {"method": "r²SCAN+rVV10", "program": "dft", "energy_above_hull_meV_per_atom": 42, "band_gap_eV": 0.57, "band_gap_with_spin_orbit_eV": 0.57, "magnetic_order": "none"}, "run_times": {"this_property": ["HSE06 single point with band energies (12 atoms, 60 k-points, bands at 4 k-points): 79 s on 32 vCPUs (Intel Xeon).", "HSE06 single point with band energies (12 atoms, 15 k-points, bands at 2 k-points): 21 s on 16 vCPUs (Intel Xeon).", "HSE06+SOC single point with band energies (12 atoms, 15 k-points, bands at 2 k-points): 2.1 min on 32 vCPUs (Intel Xeon).", "Together these used 1.9 vCPU-hours."]}}